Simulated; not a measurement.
{"formula": "K8I3Br4", "space_group": "C2/m", "property": "band gap", "method": {"name": "HSE06, without phonons or spin–orbit coupling, but for the values that name the coupling", "program": "dft", "known_error": "We have no test on such magnets, and in our tests on 44 magnetic insulators of 3d metals HSE06 missed the measured gap by 0.7 eV on average."}, "notes": ["Whether the gap is direct is judged in the zone of the magnetic cell, which is twice as large as the crystal's primitive cell and folds its bands.", "That is with the moments along c, and is only an estimate, since a magnet's band edges may be other states in the two methods.", "The remaining notes are on the crystal's structure and ground state.", "r²SCAN+rVV10 can choose the wrong magnetic order, or give one to a crystal that really has none."], "structure": {"cell": {"a": 13.536, "b": 13.543, "c": 9.568, "beta": 134.92}, "sites": [["K", "4g", 0, 0.2563, 0], ["K", "4h", 0, 0.2523, 0.5], ["K", "4i", 0.2575, 0, 0.5117], ["K", "4i", 0.2596, 0, 0.0064], ["I", "2a", 0, 0, 0], ["I", "4e", 0.25, 0.25, 0], ["Br", "2b", 0, 0.5, 0], ["Br", "2d", 0, 0.5, 0.5], ["Br", "4f", 0.25, 0.25, 0.5]], "relaxed_in": "r²SCAN+rVV10", "starting_structure": "a calculated one from the Alexandria database"}, "values": {"band_gap_eV": 0.56, "gap_type": "indirect", "least_direct_gap_eV": 0.86, "band_gap_with_spin_orbit_eV": 0.56}, "ground_state": {"method": "r²SCAN+rVV10", "program": "dft", "energy_above_hull_meV_per_atom": 42, "band_gap_eV": 0.44, "band_gap_with_spin_orbit_eV": 0.44, "magnetic_order": "antiferromagnetic"}, "notes_on_the_results": {"notes": ["Spin–orbit coupling doesn't change the gap in r²SCAN+rVV10 on this structure, and so is taken not to change HSE06's.", "The remaining notes are on the crystal's structure and ground state.", "Each spin is spread over several atoms or lies between them. The spin density's absolute value adds up to 0.92 μB per formula unit, and the moments within atomic spheres, without their signs, to 0.10. The state that counts as parallel spins has a net moment of 1.00 μB per formula unit."]}, "run_times": {"this_property": ["HSE06 single point with band energies (30 atoms, 4 k-points, bands at 4 k-points, spin-polarised): 97 s on 32 vCPUs (Intel Xeon)."]}}